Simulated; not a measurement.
{"property": "core-level binding energies and their shifts (XPS)", "molecule": "Mo(NMe2)4", "molecule_name": "tetrakis(dimethylamido)molybdenum", "structure_from": "One conformer of a single free molecule, which r²SCAN+rVV10 in our DFT code relaxed from the learned potential OrbMol's. Some such vapours are largely dimers, and some of these compounds may never have been made.", "series": ["Core levels of compounds of Mo, as free molecules, changing the ligands", "Core levels of the compounds M(NMe2)4, as free molecules, changing the central atom M"], "definition": "A binding energy is the energy that takes one electron out of that atom's core shell, with the other electrons relaxed and the nuclei held, as in the main line of an X-ray photoelectron spectrum (XPS). It counts from the vacuum level. A shift is this line less the other, so that a positive one is a higher binding energy. Its initial-state part is the change in the depth of the shell's Kohn–Sham level without a hole, and its final-state part is the rest, which is negative where the hole is better screened. Satellites, multiplets and vibrations are left out.", "method": "Plane-wave PAW DFT in VASP 6.6.1, in r²SCAN, HSE06, RPBE and PBEsol, all on that one structure, with a cutoff of 450 eV, real-space projectors, Gaussian smearing of 0.05 eV and a cube 18 Å wide, with the Coulomb kernel cut off. The PAW files are Mo_sv, C, N_GW and H. Each energy is the difference of two self-consistent total energies, with and without the hole (ΔSCF). The hole is spherical and has no spin, and the rest of the core is frozen. The runs have no spin. The electron leaves the molecule. With a hole the bands' fillings are held, with few or no empty bands, so VASP's warnings of too few bands and of their order are expected. The energy is minimised until a step gains under 3 meV, or for at most 40 steps (twice, if those still gain over 30), in PBEsol from the ground state's orbitals, and then in each other functional from the last one's. That aims at the state which grows out of the ground state, though where the hole pulls an empty level down, electrons can drift into it. Charges are Bader's, from critic2, and count the hole's own. They're only a rough guide to a shift, since a hole makes its atom's basin swell, and the border between two atoms of one element moves easily.", "scale": "", "known_errors": "Our lab check was on free molecules. r²SCAN missed 90 measured shifts between two gases or two atoms of one by 0.14 eV on average, or 7% of their mean size (HSE06 by 0.16 eV, RPBE by 0.21 eV and PBEsol by 0.17 eV), and by 0.8 at most, and had the right sign in 86 of the 86 of 0.2 eV or more. That met our own marks. It didn't cover all of this molecule's elements. A transition metal's own line in a compound is less sure: r²SCAN missed 6 measured shifts of Ti, Cr, Fe and Co between gases by 0.45 eV on average, or 18% (HSE06 by 0.30 eV). The scale of Mo is set in a metallic crystal, and carries over to other materials less well. On such scales r²SCAN's binding energies of gases were off from measurements by -0.1 to +0.1 eV for Sn, -1.2 to -0.3 eV for Ti, -1.1 to -0.3 eV for Cr, +0.3 to +0.4 eV for Fe and +0.2 to +0.9 eV for Co (at most 0.3%), and no other element was tested. A distance between such a line and another element's has that error too, and shifts between like compounds should be surer. On the molecules by which we chose the PAW files, r²SCAN's shifts differed on average from those of all-electron PySCF, whose whole core relaxes, by 0.17 eV for Mo (3%; 4 molecules; 0.04 eV in the final-state part alone), 0.05 eV for C (1%; 10 molecules; 0.03 eV in the final-state part alone) and 0.04 eV for N (1%; 8 molecules; 0.02 eV in the final-state part alone). A line also depends on its structure: bonds 0.02 Å shorter moved one molecule's Hf 4f by 0.22 eV.", "lines": [{"line": "Mo 3d5/2", "atom": "Mo1", "which_is": "Mo bonded to 4 N", "atoms_like_it_with_itself": 1, "bond_lengths_ang": {"N": [1.94, 1.94, 1.94, 1.94]}, "binding_energy_eV": {"r²SCAN": 233.5, "HSE06": 234.02, "RPBE": 233.32, "PBEsol": 233.27}, "shifts": [{"from": "free Mo(CO)6's Mo bonded to 6 C", "eV": {"r²SCAN": -1.35, "HSE06": -0.82, "RPBE": -1.39, "PBEsol": -1.52}, "initial-state_part_in_r²SCAN_eV": -1.39, "final-state_part_in_r²SCAN_eV": 0.04}], "in_r²SCAN": {"bader_charge_without_and_with_the_hole_e": [1.82, 1.6]}}, {"line": "C 1s", "atom": "C2", "which_is": "C bonded to 3 H and N", "atoms_like_it_with_itself": 8, "bond_lengths_ang": {"H": [1.09, 1.1, 1.1], "N": [1.45]}, "binding_energy_eV": {"r²SCAN": 290.57, "HSE06": 290.63, "RPBE": 290.49, "PBEsol": 290.54}, "shifts": [{"from": "free CH4's C bonded to 4 H", "eV": {"r²SCAN": -0.27, "HSE06": -0.21, "RPBE": -0.35, "PBEsol": -0.3}, "initial-state_part_in_r²SCAN_eV": 0.86, "final-state_part_in_r²SCAN_eV": -1.13}], "in_r²SCAN": {"bader_charge_without_and_with_the_hole_e": [0.35, -0.75]}}, {"line": "N 1s", "atom": "N3", "which_is": "N bonded to 2 C and Mo", "atoms_like_it_with_itself": 4, "bond_lengths_ang": {"C": [1.45, 1.45], "Mo": [1.94]}, "binding_energy_eV": {"r²SCAN": 403.07, "HSE06": 403.14, "RPBE": 403.03, "PBEsol": 403.26}, "shifts": [{"from": "free NH3's N bonded to 3 H", "eV": {"r²SCAN": -2.45, "HSE06": -2.38, "RPBE": -2.49, "PBEsol": -2.26}, "initial-state_part_in_r²SCAN_eV": 0.07, "final-state_part_in_r²SCAN_eV": -2.52}], "in_r²SCAN": {"bader_charge_without_and_with_the_hole_e": [-1.2, -1.16]}}], "agreement_of_the_functionals": {"shifts_whose_sign_they_agree_on": 3, "shifts_whose_sign_they_disagree_on": 0, "their_mean_span": "0.36 eV, or 26% of the shifts' mean size"}, "structure": {"about": "In Å. The atoms with lines are numbered.", "atoms": ["Mo1 0.00 0.00 0.00", "C2 0.98 1.25 -2.54", "N3 0.98 0.08 -1.68", "C -0.80 2.13 1.94", "N 0.14 1.70 0.92", "C 1.36 2.49 0.95", "H -1.11 3.17 1.78", "H -0.36 2.08 2.95", "H -1.69 1.50 1.92", "H 2.06 2.13 0.19", "H 1.85 2.45 1.93", "H 1.15 3.55 0.74", "C 0.02 -2.01 2.22", "N 0.75 -1.39 1.12", "C 2.18 -1.65 1.23", "H -1.04 -1.77 2.14", "H 0.38 -1.67 3.20", "H 0.13 -3.10 2.20", "H 2.39 -2.73 1.16", "H 2.71 -1.15 0.42", "H 2.59 -1.30 2.18", "C 1.44 -1.10 -2.38", "H 0.36 1.10 -3.44", "H 0.59 2.11 -2.00", "H 1.99 1.48 -2.88", "H 0.84 -1.31 -3.28", "H 1.40 -1.97 -1.72", "H 2.48 -0.98 -2.71", "C -2.36 -1.73 -0.63", "N -1.87 -0.39 -0.36", "C -2.82 0.62 -0.78", "H -1.61 -2.47 -0.34", "H -2.60 -1.88 -1.69", "H -3.27 -1.93 -0.05", "H -2.42 1.61 -0.61", "H -3.76 0.53 -0.22", "H -3.08 0.53 -1.85"]}, "run_times": ["the ground state of a molecule in VASP, in PBEsol and then RPBE and then r²SCAN and then HSE06 (37 atoms): 441 s on 16 vCPUs (AMD EPYC).", "a core hole of a molecule in VASP, in PBEsol and then RPBE and then r²SCAN and then HSE06, 3 runs (37 atoms): 340 to 378 s each on 16 vCPUs (AMD EPYC)."]}